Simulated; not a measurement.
{"formula": "Ba2Mo2F11", "space_group": "P3_2", "property": "relaxed structure and formation energy", "method": {"name": "r²SCAN+U (U = 2.7 eV on Mo)", "program": "dft", "known_error": "On oxides and halides with a U in our tests, it missed measured formation enthalpies by 0.03 eV per atom and volumes by 1% on average. Its competing phases and elements may have used any of our builds. Put on one zero, their energies agreed within 0.13 meV per atom in nine of ten, but about one magnetic run in fifty ended in another state."}, "notes": ["DFT took every step of the relaxation. No distortion of lower symmetry was looked for, except any that an order of spins or orbitals brings, so the crystal may be unstable against one.", "The hull is built from a list of measured and predicted phases of these elements, in the same method. Most of those were relaxed by a learned potential and then loosely by DFT, which in a few left the potential's cell as it was.", "The energies of the metals with a U, and of O₂, F₂ and Cl₂, each have a shift that is fitted to measured formation enthalpies.", "In our tests on fluorides of Cr and Co, the method favoured the metal's higher valence by about 0.2 eV per metal atom, which bears on the energy above the hull.", "A label such as Ba1 counts that element's sites, in the structure's order.", "The formation energy is relative to bcc Ba, Mo's fitted energy and F₂'s fitted energy.", "The gap in r²SCAN+U may be too narrow, but a U on Mo or W can also open a gap in a crystal that is really a metal.", "r²SCAN+U can choose the wrong magnetic order, or give one to a crystal that really has none."], "caution": "Some of these results are doubtful; see the notes after them.", "values": {"formation_energy_eV_per_atom": -3.282, "energy_above_hull_meV_per_atom": 105, "band_gap_eV": 1.53, "gap_is_direct": false, "least_direct_gap_eV": 1.55, "density_g_per_cm3": 4.56, "volume_Å3_per_atom": 16.4, "magnetic_order": "ferromagnetic", "kind_of_order_is_decided_in_this_method": false, "net_moment_μB_per_formula_unit": 5.0, "dimensions_of_bonding": 3, "is_polar": true, "nearest_neighbours_Å": {"Mo–F": 1.92, "Ba–F": 2.41}, "neighbours": {"Ba1": "10 F at 2.43 to 3.44 Å [1 more F at 3.84 Å]", "Ba2": "8 F at 2.41 to 3.00 Å [1 more F at 3.39 Å]", "Mo1": "6 F at 1.98 to 2.18 Å [MoF₆ octahedron, uneven bonds, angles 77 to 103°]", "Mo2": "6 F at 1.92 to 2.08 Å", "F1": "2 Ba at 2.41 and 2.43 Å (131° apart)", "F2 and F3": "1 Mo at 1.92 to 1.94 Å and 2 Ba (1 at 2.70 to 2.98 and 1 at 3.12 to 3.44 Å)", "F4, F5, F7 and F11": "1 Mo at 1.94 to 2.07 Å and 2 Ba at 2.64 to 3.02 Å", "F6 and F8": "1 Mo at 1.92 to 1.98 Å and 1 Ba at 2.65 Å", "F9 and F10": "2 Mo at 2.06 to 2.18 Å (120 to 129° apart) and 1 Ba at 2.87 to 3.00 Å"}, "shortest_distances_of_other_pairs_Å": {"Mo–Mo": 3.67, "Ba–Mo": 3.8}, "lowest_mixture_of_other_formulas": [{"formula": "BaMoF6", "space_group": "R-3m", "share_of_atoms": 0.533, "formation_energy_eV_per_atom": -3.359, "structure_is_by_analogy": true}, {"formula": "BaMoF5", "space_group": "P2_12_12_1", "share_of_atoms": 0.467, "formation_energy_eV_per_atom": -3.42, "structure_is_by_analogy": true}], "energy_above_that_mixture_meV_per_atom": 105}, "structure": {"cell": {"a": 7.46, "c": 15.318}, "sites": [["Ba", "3a", 0.208, 0.2305, 0], ["Ba", "3a", 0.1409, 0.6434, 0.8142], ["Mo", "3a", 0.0514, 0.2731, 0.2346], ["Mo", "3a", 0.4895, 0.3065, 0.7493], ["F", "3a", 0.0206, 0.3403, 0.9045], ["F", "3a", -0.0169, 0.3877, 0.4118], ["F", "3a", 0.0934, 0.7462, 0.0698], ["F", "3a", 0.0764, 0.115, 0.5369], ["F", "3a", 0.2188, 0.5812, 0.269], ["F", "3a", 0.0385, 0.6979, 0.4989], ["F", "3a", 0.1447, 0.1904, 0.3441], ["F", "3a", 0.4734, 0.2818, 0.8743], ["F", "3a", 0.3781, 0.0222, 0.4425], ["F", "3a", 0.4374, 0.2572, 0.6174], ["F", "3a", 0.5932, 0.2301, 0.0609]], "relaxed_in": "r²SCAN+U (U = 2.7 eV on Mo)", "before_relaxation": {"source": "a calculated one from the Materials Project", "space_group": "P3_2", "cell": {"a": 8.033, "c": 14.646}, "sites": [["Ba", "3a", 0.065, 0.1403, 0], ["Ba", "3a", 0.0763, 0.589, 0.8242], ["Mo", "3a", 0.0644, 0.3999, 0.2386], ["Mo", "3a", 0.4399, 0.251, 0.7461], ["F", "3a", 0.005, 0.2562, 0.8469], ["F", "3a", 0.04, 0.3191, 0.3835], ["F", "3a", 0.0493, 0.7692, 0.0238], ["F", "3a", 0.1531, 0.0343, 0.5279], ["F", "3a", 0.171, 0.6707, 0.2944], ["F", "3a", 0.1967, 0.6664, 0.5179], ["F", "3a", 0.3393, 0.2786, 0.3548], ["F", "3a", 0.3558, 0.2005, 0.8714], ["F", "3a", 0.4544, 0.0176, 0.4369], ["F", "3a", 0.5024, 0.2493, 0.608], ["F", "3a", 0.5747, 0.3223, 0.0952]]}}, "notes_on_the_results": {"notes": ["The crystal's relaxation moved far from the starting structure.", "Through its 10 F, Ba1 shares edges with 2 Ba and 3 Mo, and corners with 3 Ba and 4 Mo. Through its 8 F, Ba2 shares edges with 2 Ba and 1 Mo, and corners with 3 Ba and 6 Mo. Through its 6 F, Mo1 shares edges with 3 Ba, and corners with 3 Ba and 2 Mo (Mo–F–Mo 120 to 129°). Through its 6 F, Mo2 shares an edge with 1 Ba, and corners with 7 Ba and 2 Mo (Mo–F–Mo 120 to 129°).", "Started from a learned potential's guess instead, DFT ends with 45 of the 45 atoms over 0.15 Å from the places that are given, by up to 3.43 Å for F, in a cell that is strained by up to 28%, and with other spins. That is 114 meV higher for all 45 atoms together, though on another k-mesh.", "Another structure of this formula, one from the Materials Project in space group P3_2 too but with its atoms arranged differently, lies 29 meV per atom below the crystal. That structure has a formation energy of −3.311 eV per atom and 16.0 Å³ per atom, and is listed with 45 atoms in its primitive cell. On its own mesh of k-points, that structure's gap is 3.1 eV in r²SCAN+U (a full calculation may find another magnetic order, and a gap that differs by about 1 eV).", "The magnetic order is undecided, since the lowest states are too close to rank with confidence.", "Occupations of the d shells' natural orbitals, out of 1 for each spin, with U = 2.7 eV on Mo: Mo1, majority 0.99, 0.98 × 2, 0.24, 0.23 and minority 0.21, 0.20, 0.10, 0.09, 0.08; Mo2, majority 0.98, 0.97, 0.29, 0.28, 0.23 and minority 0.26 × 2, 0.19, 0.15, 0.13.", "The electrons with a U may settle in several states, and this is the lowest that a search found in this cell.", "The band gap is indirect, from A to L. Both edges of the gap belong to the majority spin. The least direct gap within one spin lies at L."]}, "run_times": {"relaxation_and_ground_state": ["The learned potential PET-MAD, first guess at the structure, which DFT may not use (45 atoms): 26 s on 4 vCPUs (Intel Xeon).", "r²SCAN+U single point, 60 runs (spin-polarised): from 12 s (45 atoms, 9 k-points, light settings) to 9.2 min (90 atoms, 16 k-points, light settings) on 16 vCPUs, summing to 72 min.", "r²SCAN+U single point, 2 runs (45 atoms, 9 k-points, light settings): 35 s each on 4 vCPUs (Intel Xeon).", "r²SCAN+U search for the lowest filling of the orbitals, 5 runs (45 atoms, spin-polarised, light settings): from 60 s (4 k-points) to 22 min (3 k-points) on 4 vCPUs, summing to 49 min.", "r²SCAN+U search for the lowest filling of the orbitals, 3 runs (spin-polarised, light settings): from 47 s (90 atoms, 2 k-points) to 4.3 min (45 atoms, 4 k-points) on 16 vCPUs, summing to 8.3 min.", "r²SCAN+U relaxation, 8 runs (spin-polarised): from 57 s (45 atoms, 18 k-points, 8 steps) to 23 min (45 atoms, 24 k-points, 22 steps) on 16 vCPUs, summing to 47 min.", "r²SCAN+U single point, 2 runs (45 atoms, spin-polarised): 2.3 min (18 k-points) and 9.1 min (12 k-points) on 16 vCPUs (AMD EPYC).", "r²SCAN+U single point with band energies, 2 runs (45 atoms, 72 k-points, spin-polarised): 85 s (bands at 38 k-points) and 4.9 min (bands at 52 k-points) on 16 vCPUs.", "Together these used 42 vCPU-hours."]}}